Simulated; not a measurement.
{"formula": "LaFe2Ge2", "space_group": "I4/mmm", "property": "magnetocrystalline anisotropy and orbital moments", "method": {"name": "r²SCAN with spin–orbit coupling, in the projected form, by second variation, summed by tetrahedra", "program": "dft", "known_error": "On 20 ferromagnetic metals in our tests, given their measured structures and orders, it had the measured easy direction for 16 and the anisotropy constant within a factor of two for 10, but another order can reverse its sign. r²SCAN has no unique form for spins that can tilt. On 60 random magnets with small cells, in the DFT code but with smearing, older PAW data and coarser k-meshes, the spin–orbit part in its multicollinear form, which we trust less, differed from the projected form's by a median of 21%, and had the other sign for 6. In the projected form, second variation came within 10% of self-consistent runs for 56 of the 58 of those that had both."}, "notes": ["These values belong to the calculated collinear order, which may well not be the real one, and another order would have others.", "The anisotropy is for 0 K, and includes the dipolar energy. We haven't tested the orbital moments against measurements.", "The remaining notes are on the crystal's structure and ground state.", "r²SCAN puts the magnetic metals Cr, Fe and Co too low in energy beside many of their compounds, so one that has been made can seem unstable, most of all where that element is among its competing phases.", "r²SCAN can give a metal moments that are too large, or that the real one lacks, and can choose the wrong order."], "structure": {"cell": {"a": 4.085, "c": 10.977}, "sites": [["La", "2a", 0, 0, 0], ["Fe", "4d", 0, 0.5, 0.25], ["Ge", "4e", 0, 0, 0.3788]], "relaxed_in": "r²SCAN", "starting_structure": "a calculated one from the Materials Project"}, "values": {"anisotropy_constant_MJ_per_m3": -1.09, "anisotropy_energy_meV_per_magnetic_atom": -0.31, "easy_plane_at_right_angles_to": "c", "direction_is_clear_of_the_k_point_error": true, "field_that_turns_it_out_of_the_plane_T": 3.9, "spin_magnetisation_T": 0.7, "orbital_moments_μB": {"spins along c": {"La": 0.001, "Fe": 0.076}, "spins along a": {"La": -0.013, "Fe": 0.085}}}, "ground_state": {"method": "r²SCAN", "program": "dft", "energy_above_hull_meV_per_atom": 43, "magnetic_order": "ferromagnetic"}, "notes_on_the_results": {"notes": ["Spin–orbit coupling is added to the collinear state by second variation. In r²SCAN the spin moments within atomic spheres are Fe 2.87, Ge −0.06 μB.", "The spins lie in the plane at right angles to c. Along c they cost 0.312 meV per magnetic atom more, so K = −1.09 MJ/m³, to within about 0.06 from the k-points and how they are summed.", "In meV per magnetic atom, the energy along a less that along c is made of −0.239 from spin–orbit coupling in second variation with smearing, −0.016 from removing the smearing and −0.057 from the dipolar fields between the atoms (without a sample's shape). Half the change in each element's spin–orbit energy is La −0.119, Fe −0.141, Ge +0.027. That splits what two elements cause together equally between them, and would add up to the first part if second order were exact.", "Orbital moments are means over a site's atoms, projected on orthogonalised (Löwdin) atomic orbitals, in second variation, and positive where parallel to the atom's spin.", "As a magnet it has no easy axis, and so no magnetic hardness.", "The dipolar part is summed over the spin density of the run without spin–orbit coupling. It leaves out each atom's field on itself, taking an atom to be all the points that lie nearest to it. With touching spheres as the atoms, it would be −0.053 meV per magnetic atom, in place of −0.057.", "In its projected form, r²SCAN sees the spin density only along the direction that is being tested, so a tilt of the spins away from that direction has no exchange field.", "The finest k-mesh has 4,096 points. The directions' energies are summed on it by tetrahedra, which have no smearing but converge more slowly with the k-mesh. The density, the spin and orbital moments and the elements' shares have a Gaussian smearing of 0.1 eV. The PAW data and the cutoff, of 561 eV, are the defaults of the DFT code."]}, "run_times": {"this_property": ["r²SCAN single point (5 atoms, 512 k-points, spin-polarised): 10 s on 4 vCPUs (Intel Xeon).", "NumPy and SciPy, dipolar sum over the spin density: 2 s on 4 vCPUs (Intel Xeon).", "r²SCAN single point with force-theorem magnetic anisotropy, continued from the converged state, 2 runs (5 atoms, 512 k-points, spin-polarised): 29 s and 88 s (4,096-point k-mesh for the non-self-consistent bands) on 4 vCPUs (Intel Xeon).", "Together these used 8.6 vCPU-minutes."]}}